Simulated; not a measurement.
{"formula": "CaRuRhB2", "space_group": "I-4m2", "property": "electric field gradients and quadrupole couplings", "method": {"name": "r²SCAN", "program": "dft", "known_error": "In our tests on 74 crystals, 83 quadrupole couplings of various elements lay typically 10% from the measured ones, and within 25% four times in five, though small ones can be far off."}, "notes": ["The gradients are for atoms at rest. Vzz is the tensor's principal value of largest size. A coupling is the size of eQVzz/h, for the isotope's tabulated quadrupole moment Q (Stone, IAEA, INDC(NDS)-0833, 2021)."], "caution": "Some of these results are doubtful; see the notes after them.", "structure": {"cell": {"a": 3.948, "c": 9.78}, "sites": [["Ca", "2a", 0, 0, 0], ["Ru", "2c", 0, 0.5, 0.25], ["Rh", "2d", 0, 0.5, 0.75], ["B", "4e", 0, 0, 0.3184]], "relaxed_in": "r²SCAN", "starting_structure": "a calculated one from the Alexandria database"}, "values": {"sites": {"Ca": {"Vzz_1e21_V_per_m2": -4.19, "asymmetry": 0.0, "isotope": "43Ca", "quadrupole_coupling_size_MHz": 4.14, "highest_NQR_line_MHz": 0.886}, "Ru": {"Vzz_1e21_V_per_m2": 12.7, "asymmetry": 0.0, "isotope": "101Ru", "quadrupole_coupling_size_MHz": 142, "highest_NQR_line_MHz": 42.5}, "Rh": {"Vzz_1e21_V_per_m2": 11.8, "asymmetry": 0.0}, "B": {"Vzz_1e21_V_per_m2": 1.68, "asymmetry": 0.23, "Vzz_axis": "along c", "isotope": "11B", "quadrupole_coupling_size_MHz": 1.65, "highest_NQR_line_MHz": 0.834}}}, "ground_state": {"method": "r²SCAN", "program": "dft", "energy_above_hull_meV_per_atom": 42, "magnetic_order": "none"}, "notes_on_the_results": {"notes": ["By Löwdin's projections, B's p orbital along the axis of Vzz holds 0.70 electrons, and the two across it 0.87 each on average. These counts move charge from anions to cations, so they compare only between sites with like neighbours, and to about 0.03 electron. In our tests an imbalance of under 0.2 electron followed the gradient poorly.", "At Ca, Ru and Rh, a coarser mesh of k-points may change the gradient by up to a quarter, or by 0.04 × 10²¹ V/m² where it is small.", "The remaining notes are on the crystal's structure and ground state.", "The crystal lies 42 meV per atom above another structure of this formula, one from our own calculations in space group C2/c."]}, "run_times": {"this_property": ["r²SCAN single point with electric field gradients, 2 runs (5 atoms): 22 s (3,087 k-points) and 31 s (5,400 k-points) on 4 vCPUs (AMD EPYC).", "r²SCAN single point (5 atoms, 1,125 k-points): 14 s on 4 vCPUs (AMD EPYC).", "Together these used 4.5 vCPU-minutes."]}}